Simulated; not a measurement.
{"formula": "InN", "space_group": "F-43m", "property": "point defect", "of": {"defect": "interstitial N"}, "method": {"name": "HSE06 supercell at one k-point, with the atoms held where r²SCAN left them after a search in PBEsol, and corrected for its size", "program": "VASP 6.6.1, with our DFT code for the band gap and the permittivities, our DFT code for the step to the valence-band top, and pydefect 0.10.1 for the correction", "known_error": "This sort of defect wasn't checked systematically, but donors' levels deeper than 0.1 eV were 0.3 eV from measured ones on average, and anion vacancies' 0.5 eV; those tests had no host whose gap r²SCAN closes. Any check of this hybrid's levels against measurement, here or in the notes, used r²SCAN's step from the supercell's highest filled level to the valence-band top. None was repeated with the hybrid's own step, which is used here. That step is calculated in our DFT code, and is taken to be the same in VASP."}, "notes": ["Charges from +3 to −3 were calculated, in a supercell of 54 atoms whose images lie 10.6 Å apart. There, at one mean-value k-point, away from Γ, VASP relaxed 31 defect structures with PBEsol, and then, with r²SCAN, the best at each charge that the defect held. A relaxation stops, often at its first step in the second functional, once it is predicted to gain under 4 meV more in the first or 8 meV in the second, and that gain is counted. One that runs out of steps may have up to 50 meV left. The size correction (after Kumagai and Oba) uses a static permittivity of 12.7, from our DFT code's perturbation theory with r²SCAN. That functional gives this crystal next to no gap, so the permittivity is a rough one, from a coarse k-mesh that avoids the points of high symmetry, and with the response to a field in HSE06.", "Each charge's spin was chosen at a k-point that splits degenerate levels, and in PBEsol unless another came close there, so a higher one may be the true one. Only the nearest neighbours are listed, so longer bonds may be left out."], "caution": "Some of these results are doubtful; see the notes after them.", "values": {"host_band_gap_eV": 0.47, "stable_charges": [2, 1, 0], "further_charges_may_be_stable": true, "transition_levels": [{"charges": "+2/+1", "above_valence_band_eV": 0.36, "below_conduction_band_eV": 0.11}, {"charges": "+1/0", "above_valence_band_eV": null, "below_conduction_band_eV": null}]}, "structure": {"cell": {"a": 4.999}, "sites": [["In", "4a", 0, 0, 0], ["N", "4c", 0.25, 0.25, 0.25]], "relaxed_in": "r²SCAN", "starting_structure": "a calculated one from the Open Quantum Materials Database"}, "ground_state": {"method": "r²SCAN", "program": "our DFT code", "energy_above_hull_meV_per_atom": 13, "magnetic_order": "none"}, "notes_on_the_results": {"notes": ["VASP then ran HSE06 on four of the defect's structures and on the perfect cell, with the atoms held. Those are the states that were stable in r²SCAN or might become so, and the hybrid hasn't tested any other charge. The valence-band top is the perfect cell's highest level, moved by HSE06's own step from its k-point to the true top, and the gap of 0.5 eV is HSE06's by our DFT code. The step from the perfect cell's highest filled level to the valence-band top is 0.16 eV, by two HSE06 runs in our DFT code on r²SCAN's structures: the perfect supercell at its one k-point, and the crystal's own cell on a k-mesh. Having only one k-point shifts that level, usually downwards through the exact exchange, and counting the step from it cancels that error.", "As the Fermi level rises through the gap, the defect's charge goes from +2 to +1, then 0. (+2/+1) lies 0.36 eV above the valence-band top and 0.11 eV below the conduction-band bottom. (+1/0) isn't settled: at a charge of 0, a further electron may well be held like the one before it, but this method can't show by how much. It isn't known whether the defect can turn negative.", "Counting from the valence-band top, the study from r²SCAN's energies, in the same gap, has (+2/+1) at 0.45 eV; (+1/0) not settled. That study's figures are by VASP.", "At a charge of +1, with two unpaired electrons and 77% of the atoms' spin on two N, it has 1 N at 1.29 Å. At a charge of +2, with one unpaired electron and 80% of the atoms' spin on two N, it has 1 N at 1.22 Å.", "In HSE06 some of the charge is in a band at a charge of 0, so that state is left out.", "At a charge of +2, HSE06 leaves a force of 2.7 eV/Å, net of any in the perfect cell, on an atom, so that state might gain up to some tenths of an eV by relaxing.", "Not every starting structure settled in the search for a distortion that traps an electron at a charge of +3, so a lower state at a charge of +2 may have been missed.", "These further numbers aren't settled. A state at a charge of 0 isn't counted, since some of the charge is in a band. If it is counted, then by HSE06's own states, at +3, +2, +1 and 0, (+1/0) lies 1.38 eV inside the conduction band. The energy of so spread an electron depends on the cell. At its one k-point, the perfect crystal's lowest empty level lies 1.70 eV above the conduction-band bottom, and the electron gains up to 0.16 eV by exchange with itself.", "The remaining notes are on the crystal's structure and ground state.", "The crystal lies 13 meV per atom above another structure of this formula, a measured one (COD 1010169) in space group P6_3mc.", "The ground state's bands, in r²SCAN, touch or overlap only slightly, and that functional can close a real gap."]}, "run_times": {"this_property": ["Our DFT code, r²SCAN single point, 2 runs (2 atoms): 3 s (7×7×7 k-mesh) and 6 s (19×19×19 k-mesh) on 4 vCPUs (AMD EPYC).", "Our DFT code, HSE06 single point (2 atoms, 8×8×8 k-mesh): 4 s on 16 vCPUs (AMD EPYC).", "Our DFT code, HSE06 single point with band energies (2 atoms, 8×8×8 k-mesh, bands at 2 k-points): 9 s on 16 vCPUs (AMD EPYC).", "Our DFT code, r²SCAN single point with band energies (2 atoms, 8×8×8 k-mesh, bands at 4 k-points): 4 s on 4 vCPUs (AMD EPYC).", "Our DFT code, r²SCAN DFPT permittivity and Born charges with their ground state, stopped by an error (2 atoms, 6×6×6 k-mesh): 2 s on 16 vCPUs (AMD EPYC).", "Our DFT code, HSE06 DFPT permittivity and Born charges with their ground state (2 atoms, 6×6×6 k-mesh): 2.7 min on 16 vCPUs (Intel Xeon).", "Our DFT code, r²SCAN DFPT Γ-point phonons with their ground state (2 atoms, 6×6×6 k-mesh): 13 s on 4 vCPUs (AMD EPYC).", "pydefect, finite-size charge corrections, 43 runs: 2 to 3 s each on 4 vCPUs, summing to 1.8 min.", "Our DFT code, HSE06 single point of the perfect supercell for the step to the valence-band top (54 atoms, 1 k-point): 28 s on 16 vCPUs (Intel Xeon).", "Our DFT code, HSE06 single point with band edges for the step to the valence-band top (2 atoms, 810 k-points): 15 s on 16 vCPUs (Intel Xeon).", "Its runs, timed or not, include those on the perfect crystal, and the semilocal search for the defect's structures."]}}